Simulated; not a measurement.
{"fragment": "AlH2(N(CH3)3)", "formula": "AlC3H11N", "face": "Rh(111)", "about": "Part of a network of reactions for the thermal atomic layer deposition of Rh on itself. The slab was cut from the crystal at rev-vdW-DF2's lattice (a = 3.811 Å), and is 6.6 Å thick, with its lowest 50% of atoms held. In rev-vdW-DF2's tests of this slab with Cl, CO and an adatom, a finer k-mesh than the energies' moved an energy of adsorption by up to 0.01 eV (0.6%), a wider cell (where the site was the same) by 0.04 eV (2.1%), and more held layers by 0.06 eV (3.0%), where the percentages are of those energies' mean size. The clean slab has no moment in rev-vdW-DF2, but r²SCAN+rVV10 has a magnetic state that is 3 meV an atom lower, which isn't used.", "method": "Plane-wave PAW DFT. rev-vdW-DF2 made the structures and vibrations, from starts that learned potentials proposed, and r²SCAN+rVV10, optB88-vdW and RPBE are single points on those structures. optB88-vdW is close kin to rev-vdW-DF2, so their agreement shows little, and RPBE has no dispersion, so it binds large fragments too weakly. A star marks what is adsorbed. Each fragment is alone in its cell on a clean face, where a film that grows is crowded and rough. Energies are electronic, with no zero-point energy unless they say so. The slab is Rh64, with its lowest 32 atoms held, in a cell of 1.01 nm² by 25 Å, with a dipole correction. Its k-mesh is 2×2 shifted for structures and 3×3 shifted for energies, which are extrapolated from a Gaussian smearing of 0.2 eV. Each energy had a search for lower electronic states. rev-vdW-DF2's also tested for a magnet, and the other methods have spin only where it found one. Free molecules and solids were relaxed in rev-vdW-DF2 too, in cells and meshes of their own, and each method has one cutoff for them and the slab. Atoms count as bonded within 1.22 times the sum of their covalent radii plus 0.1 Å, and hollows of different stacking aren't told apart. Wavenumbers are with the slab held still, so by the reduced mass the stretch of a bond to one of its atoms is too low, by up to about half where that atom is much the lighter.", "search": "The learned potential PET-MAD relaxed 112 starts, which were made by docking it at random sites. It then tried 96 changes to the lowest. Another learned potential relaxed 144 more starts. DFT relaxed 4 of the proposed structures.", "known_errors": ["Against 9 binding energies of H, O and small molecules on Ru, Rh and Ir, derived from measurements, the mean absolute error was 0.33 eV (29% of the mean size) in rev-vdW-DF2, 0.49 (43%) in r²SCAN+rVV10, 0.33 (29%) in optB88-vdW and 0.29 (25%) in RPBE. In rev-vdW-DF2, all of them were too strong. RPBE's error is mostly that of NH₃ and two alkanes, which it binds too weakly or not at all. In rev-vdW-DF2, 7 differences between them of over 0.2 eV (0.61 on average) were 25% off, and 100% had the right sign. So rev-vdW-DF2 missed our pass mark (0.2 eV and 25%, with differences under 50% off and 85% right in sign). Trends between faces are barely tested. No measured case had a halogen, a precursor or a large ligand, or was on Mo or a compound.", "In all 26 whole reactions that were checked against tabulated enthalpies (of metal halides, carbonyls and RuO₄), all four methods put the way from the gaseous precursor to the film too far uphill, by a mean 1.6 to 1.9 eV a molecule (47% to 57% of the mean size). Their spread doesn't show this error, and how it's shared among the steps is unknown.", "A random 75 early fragments were searched again, about three times as hard and from another seed. In rev-vdW-DF2 that found a state over 0.1 eV lower (3% of a mean formation energy) in 6 of them, by at most 0.8 eV. The larger ones among them had had about 50 to 65 starts on PET-MAD, where later ones have 112."], "first_starts_that_became_something_else_on_PET-MAD": {"AlH(N(CH3)3)* + H*": 28, "Al(N(CH3)3)* + 2 H*": 16}, "formation_energy_eV": {"reaction": "Al(solid) + 3 CH4(g) + NH3(g) → AlH2(N(CH3)3)* + 2 H2(g)", "rev-vdW-DF2": -0.99, "r²SCAN+rVV10": -1.16, "optB88-vdW": -1.07, "RPBE": 0.82, "range": "1.98 eV, 196% of their mean size (0.17 eV without RPBE)", "signs": "differ, but only by RPBE's"}, "in_rev-vdW-DF2": {"bonded": "Al to 3 Rh; H to 1 Rh (×2)", "bonds_to_the_slab_Å": {"Al1–Rh(s)": [2.35, 2.38, 2.38], "H15–Rh(s)": [1.65], "H16–Rh(s)": [1.65]}, "own_bonds_Å": {"Al1–N6": 2.0, "C2–N6": 1.49, "N6–C7": 1.49, "N6–C11": 1.49, "Al1–H15": 1.93, "Al1–H16": 1.93}, "bader_charge_e": 1.39, "bader_charges_e": {"Al1": 2.09, "C2": 0.27, "N6": -1.16, "C7": 0.28, "C11": 0.27}, "work_function_eV": {"clean": 5.43, "with_it": 3.03}, "d_band_centre_of_the_bonded_atoms_when_clean_eV": -1.77, "largest_move_of_a_slab_atom_Å": 0.15, "wavenumbers_cm-1": "42 51 54 147 160 165 232 268 270 283 284 347 354 406 407 411 551 680 685 796 971 980 1037 1084 1085 1225 1226 1226 1394 1395 1424 1431 1433 1435 1451 1455 1463 1687 1702 2927 2932 2935 3012 3014 3015 3036 3037 3043", "structure_Å": "Al1 0.00 0.00 1.77; C2 1.65 0.45 4.02; H3 1.60 1.52 3.77; H4 2.43 -0.02 3.40; H5 1.89 0.33 5.09; N6 0.34 -0.19 3.72; C7 -0.75 0.45 4.51; H8 -0.79 1.52 4.25; H9 -0.55 0.34 5.59; H10 -1.70 -0.02 4.26; C11 0.41 -1.65 4.03; H12 0.64 -1.80 5.09; H13 -0.55 -2.12 3.78; H14 1.19 -2.11 3.40; H15 -1.77 -0.78 1.74; H16 -0.21 1.92 1.74; Rh(s) 1.35 -0.78 0.01; Rh(s) -0.10 1.70 0.11; Rh(s) -1.53 -0.77 0.11"}, "run_times": ["a search for a fragment's poses with the learned potential PET-MAD (80 atoms): 680 s on 16 vCPUs (AMD EPYC).", "relaxations with a learned potential, and not DFT (80 atoms): 22 s on one shared H100.", "rev-vdW-DF2 relaxation of a slab, 5 runs (64 to 80 atoms): 27 to 624 s each on 16 vCPUs (AMD EPYC, Intel Xeon).", "rev-vdW-DF2 single point on a slab, with a search for lower electronic states, 3 runs (64 to 80 atoms): 18 to 416 s each on 16 vCPUs (AMD EPYC, Intel Xeon).", "r²SCAN+rVV10 single point on a slab, with a search for lower electronic states, 2 runs (64 to 80 atoms): 101 to 250 s each on 16 vCPUs (AMD EPYC, Intel Xeon).", "optB88-vdW single point on a slab, with a search for lower electronic states, 2 runs (64 to 80 atoms): 40 to 148 s each on 16 vCPUs (AMD EPYC, Intel Xeon).", "RPBE single point on a slab, with a search for lower electronic states, 2 runs (64 to 80 atoms): 29 to 126 s each on 16 vCPUs (AMD EPYC, Intel Xeon).", "rev-vdW-DF2 force constants of an adsorbate by finite differences in the DFT code, 3 runs (80 atoms): 399 to 1,298 s each on 16 vCPUs (AMD EPYC, Intel Xeon)."]}